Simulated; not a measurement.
{"formula": "LiPb2SbS4", "space_group": "Imma", "property": "electric field gradients and quadrupole couplings", "method": {"name": "r²SCAN", "program": "dft", "known_error": "In our tests on 74 crystals, 83 quadrupole couplings of various elements lay typically 10% from the measured ones, and within 25% four times in five, though small ones can be far off."}, "notes": ["The gradients are for atoms at rest. Vzz is the tensor's principal value of largest size. A coupling is the size of eQVzz/h, for the isotope's tabulated quadrupole moment Q (Stone, IAEA, INDC(NDS)-0833, 2021). A site's number counts its element's sites in the structure's order.", "Spin–orbit coupling is left out, which can move the gradients at and beside Pb and Sb. In our tests it moved some heavy elements' by next to nothing, and Bi's in Bi₂Se₃ by over half.", "We haven't compared a gradient at Pb1 and Pb2 with measurement, so the known error doesn't cover it.", "The remaining notes are on the crystal's structure and ground state.", "The ground state's two gaps alone don't show whether spin–orbit coupling has inverted the bands."], "caution": "Some of these results are doubtful; see the notes after them.", "structure": {"cell": {"a": 8.072, "b": 8.182, "c": 11.323}, "sites": [["Li", "4a", 0, 0, 0], ["Pb", "4b", 0, 0, 0.5], ["Pb", "4c", 0.25, 0.25, 0.25], ["Sb", "4d", 0.25, 0.25, 0.75], ["S", "8h", 0, 0.0153, 0.7617], ["S", "8i", 0.2359, 0.25, 0.9915]], "relaxed_in": "r²SCAN", "starting_structure": "a calculated one from the Alexandria database"}, "values": {"sites": {"Li": {"Vzz_1e21_V_per_m2": -0.03}, "Pb1": {"Vzz_1e21_V_per_m2": 8.52, "asymmetry": 0.12}, "Pb2": {"Vzz_1e21_V_per_m2": -9.79, "asymmetry": 0.35}, "Sb": {"Vzz_1e21_V_per_m2": -7.8, "asymmetry": 0.03, "Vzz_axis": "towards a neighbouring S", "isotope": "121Sb", "quadrupole_coupling_size_MHz": 102, "highest_NQR_line_MHz": 30.7}, "S1": {"Vzz_1e21_V_per_m2": -7.51, "asymmetry": 0.06, "isotope": "33S", "quadrupole_coupling_size_MHz": 12.6, "highest_NQR_line_MHz": 6.3}, "S2": {"Vzz_1e21_V_per_m2": 7.62, "asymmetry": 0.12, "isotope": "33S", "quadrupole_coupling_size_MHz": 12.8, "highest_NQR_line_MHz": 6.41}}}, "ground_state": {"method": "r²SCAN", "program": "dft", "energy_above_hull_meV_per_atom": 59, "magnetic_order": "none"}, "notes_on_the_results": {"notes": ["Among the atoms of Sb, Vzz lies along 2 different directions.", "By Löwdin's projections, Sb's p orbital along the axis of Vzz holds 0.79 electrons, and the two across it 0.74 each on average. These counts move charge from anions to cations, so they compare only between sites with like neighbours, and to about 0.03 electron. In our tests an imbalance of under 0.2 electron followed the gradient poorly.", "At Li, Pb1, Pb2, S1 and S2, a coarser mesh of k-points may change the gradient by up to a quarter, or by 0.04 × 10²¹ V/m² where it is small.", "At Li the asymmetry comes out as 0.22, and 7Li's coupling and highest NQR line as 0.027 and 0.014 MHz. Only Vzz is given as a value, and it shows only that the gradient is near zero, since in a metal so small a one may be mostly the k-mesh's noise.", "The remaining notes are on the crystal's structure and ground state.", "The ground state's bands, in r²SCAN, touch or overlap only slightly, and that functional can close a real gap."]}, "run_times": {"this_property": ["r²SCAN single point with electric field gradients, 2 runs (16 atoms): 17 s (6×6×6 k-mesh) and 23 s (8×8×8 k-mesh) on 16 vCPUs (Intel Xeon).", "r²SCAN single point (16 atoms, 6×6×6 k-mesh): 29 s on 16 vCPUs (Intel Xeon).", "Together these used 18 vCPU-minutes."]}}